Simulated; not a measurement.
{"formula": "Ba2Pt4GeAs3", "space_group": "P-4m2", "property": "Bader charges", "method": {"name": "r²SCAN, with Bader's analysis of the density", "program": "our DFT code", "known_error": "In our tests on over 100 crystals, our DFT code's and VASP's mean charges of an element differed by 0.01 e in the median, and by about 0.3 e at most, in perchlorates, where our DFT code's match a calculation with all the electrons."}, "notes": ["Sites are numbered by element in the order of the structure's list, and are given only where an element's atoms differ by 0.05 e or more.", "A Bader charge is not an oxidation state: in a salt it's usually smaller, and in an alloy it also counts how the atoms share the space.", "Our own script averages the atoms' charges, and gives any maximum of the density on a bond between two like atoms of a non-metal or metalloid to those atoms.", "Electrons between the atoms, as in an electride, count as an atom's unless the density has a maximum there.", "The values leave out spin–orbit coupling."], "values": {"mean_charges_e": {"Ba": 1.3, "Pt": -0.69, "Ge": 0.33, "As": -0.05}, "charges_of_unlike_sites_e": {"Pt1": -0.53, "Pt2": -0.53, "Pt3": -0.85}, "mean_basin_volumes_Å3": {"Ba": 23.5, "Pt": 22.6, "Ge": 16.5, "As": 18.8}}, "structure": {"cell": {"a": 4.553, "c": 10.141}, "sites": [["Ba", "2g", 0, 0.5, 0.2522], ["Pt", "1a", 0, 0, 0], ["Pt", "1b", 0.5, 0.5, 0], ["Pt", "2g", 0, 0.5, 0.6139], ["Ge", "1c", 0.5, 0.5, 0.5], ["As", "1d", 0, 0, 0.5], ["As", "2g", 0, 0.5, 0.877]], "relaxed_in": "r²SCAN", "starting_structure": "a calculated one from the Alexandria database"}, "ground_state": {"method": "r²SCAN", "program": "our DFT code", "energy_above_hull_meV_per_atom": 90, "magnetic_order": "none"}, "run_times": {"this_property": ["Our DFT code, r²SCAN single point with Bader charges (10 atoms, 432 k-points): 81 s on 4 vCPUs (Intel Xeon)."]}}